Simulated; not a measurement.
{"material": "amorphous Sb₁₇Si₁₁Te₅₀.₄S₂₁.₆", "family": "chalcogenide glasses", "design": {"Ge": 0, "As": 0, "Sb": 17, "Si": 11, "Ga": 0, "chalcogens": {"Te": 70, "S": 30}}, "nominal_atomic_percent": {"Sb": 17, "Si": 11, "Te": 50.4, "S": 21.6}, "method": "One small cell of this glass, which a learned potential quenched from the melt. r²SCAN-D3 in the DFT code relaxed the atoms without spin, in a cell whose volume the potential had set, and HSE06 was run on the result. A gap lies between a cell's highest filled and lowest empty levels at Γ. The gap without tail states leaves about four orbitals per hundred atoms out of each band. The formation energy is from the elements' crystals, with no correction. The quench is many orders of magnitude faster than any real melt's, and the glass has no hydrogen or pores, so a deposited film may be denser or lighter. This composition may crystallise or unmix when it is really melted. In tests r²SCAN-D3 lowered the potential's resting cells by 20 to 75 meV/atom, so the potential's structures are approximate. No glass with Sb and without Ge was compared with measurements. In such selenides this potential has given Sb four Se at 2.72 Å, where measured Ge–Ga–Sb–Se glasses have three at 2.58 Å, so this network may be its artefact.", "check_against_measurements": "None of these values has been checked against measurements.", "atoms_in_the_cell": {"S": 18, "Sb": 14, "Si": 9, "Te": 42}, "shows_crystalline_order": false, "formation_energy_ev_per_atom": -0.132, "r2scan_gap_ev": 0.377, "r2scan_gap_without_tail_states_ev": 1.044, "hse06_gap_ev": 0.497, "hse06_gap_without_tail_states_ev": 1.366, "relaxation": {"converged": true, "steps": 25, "energy_change_ev": -1.868, "largest_force_left_ev_per_angstrom": 0.035}, "structure_from_the_learned_potential": {"cubic_cell_side_angstrom": 14.063, "positions_angstrom": {"S": [[7.078, 11.277, 1.785], [1.705, 6.99, 1.351], [7.512, 5.003, 7.583], [2.213, 12.676, 13.4], [1.728, 0.62, 2.256], [6.032, 6.325, 3.623], [8.751, 6.078, 1.327], [6.511, 2.917, 4.678], [6.155, 3.707, 1.215], [8.508, 13.53, 13.925], [0.19, 7.883, 9.841], [9.421, 13.329, 8.135], [9.195, 5.335, 4.783], [9.307, 2.653, 2.552], [5.122, 0.11, 1.045], [5.147, 4.018, 9.923], [5.529, 11.921, 12.79], [9.168, 3.392, 13.46]], "Sb": [[2.495, 12.37, 2.941], [3.009, 4.225, 6.292], [5.231, 11.17, 5.639], [9.547, 4.649, 9.032], [13.578, 5.736, 8.885], [7.135, 3.512, 11.91], [1.677, 5.887, 13.137], [10.018, 11.478, 6.563], [5.665, 9.371, 10.331], [12.048, 8.762, 10.446], [1.224, 1.807, 9.369], [9.405, 11.463, 0.894], [12.635, 12.855, 10.223], [6.325, 13.688, 10.052]], "Si": [[8.155, 6.488, 3.318], [8.227, 0.31, 6.701], [6.273, 5.601, 9.187], [8.294, 3.976, 1.194], [8.586, 3.326, 4.422], [6.612, 12.773, 0.371], [4.179, 13.528, 13.283], [5.652, 4.252, 3.227], [0.933, 0.014, 0.401]], "Te": [[12.391, 6.85, 3.346], [8.024, 6.206, 11.007], [7.862, 12.83, 4.731], [5.989, 1.04, 7.607], [0.35, 11.631, 4.692], [0.832, 9.162, 0.763], [8.407, 9.812, 8.249], [11.025, 7.138, 7.646], [1.243, 12.939, 9.394], [13.174, 10.801, 12.129], [12.502, 2.04, 9.271], [2.624, 8.293, 4.364], [12.865, 12.737, 0.873], [2.077, 4.752, 9.732], [4.738, 7.489, 8.407], [1.492, 1.875, 6.538], [13.527, 2.973, 3.303], [3.874, 13.588, 5.023], [12.615, 4.223, 5.569], [8.884, 8.825, 3.867], [12.256, 9.044, 1.7], [4.345, 1.175, 11.437], [12.116, 4.58, 11.214], [9.92, 2.162, 6.178], [4.642, 9.837, 3.11], [12.434, 8.775, 5.834], [8.942, 9.629, 12.791], [4.361, 6.683, 12.842], [12.393, 13.164, 3.608], [4.562, 11.636, 9.066], [2.548, 3.334, 13.99], [9.222, 11.42, 10.763], [3.343, 9.046, 11.971], [7.15, 8.476, 6.049], [0.822, 6.014, 5.928], [8.749, 2.052, 10.182], [12.567, 10.968, 8.043], [0.329, 1.991, 13.007], [11.898, 6.895, 12.769], [3.192, 3.939, 3.441], [2.697, 9.835, 6.624], [12.636, 4.791, 1.391]]}}, "structure_relaxed_by_dft": {"cubic_cell_side_angstrom": 14.063, "positions_angstrom": {"S": [[6.713, 11.312, 1.834], [1.934, 6.995, 1.75], [7.381, 4.846, 7.36], [2.166, 12.77, 13.218], [1.743, 0.475, 2.25], [6.069, 6.261, 3.58], [8.774, 6.08, 1.296], [6.626, 2.883, 4.578], [6.197, 3.669, 1.166], [8.392, 13.679, 0.164], [0.174, 7.91, 10.104], [9.548, 13.282, 8.085], [9.314, 5.356, 4.717], [9.391, 2.698, 2.451], [4.949, 0.253, 0.902], [5.072, 4.002, 9.791], [5.553, 12.032, 12.737], [9.044, 3.395, 13.317]], "Sb": [[2.53, 12.185, 2.83], [3.219, 4.279, 6.294], [4.954, 11.143, 5.958], [9.358, 4.267, 8.725], [13.445, 5.712, 9.165], [6.871, 3.56, 11.799], [1.763, 5.926, 13.491], [10.134, 11.434, 6.499], [5.754, 9.274, 10.324], [12.085, 8.905, 10.539], [1.252, 2.152, 9.404], [9.095, 11.544, 1.2], [12.255, 12.884, 10.613], [6.334, 13.575, 9.896]], "Si": [[8.19, 6.483, 3.292], [8.261, 0.172, 6.655], [6.239, 5.526, 9.0], [8.334, 3.983, 1.092], [8.689, 3.356, 4.337], [6.455, 12.882, 0.439], [4.148, 13.596, 13.115], [5.679, 4.194, 3.175], [0.901, 14.016, 0.417]], "Te": [[12.608, 6.826, 3.168], [8.018, 6.082, 10.735], [8.085, 12.599, 4.776], [5.949, 0.798, 7.411], [0.29, 11.56, 4.635], [1.205, 9.06, 0.86], [8.655, 9.497, 8.19], [11.048, 7.38, 7.835], [0.835, 13.145, 9.254], [13.228, 10.911, 12.336], [12.64, 2.604, 8.868], [2.151, 8.466, 4.738], [12.835, 12.628, 0.881], [2.041, 4.942, 9.744], [4.879, 7.531, 8.217], [2.234, 1.728, 6.805], [13.482, 3.011, 2.541], [4.113, 13.524, 4.677], [13.0, 3.631, 5.181], [8.818, 8.842, 3.774], [12.583, 9.163, 1.857], [4.401, 1.174, 11.215], [11.892, 4.721, 11.302], [9.897, 2.079, 6.151], [4.383, 9.589, 3.558], [12.526, 8.724, 6.019], [8.91, 9.866, 12.952], [4.589, 6.537, 13.209], [12.566, 13.37, 3.679], [4.28, 11.514, 9.401], [2.593, 3.253, 13.705], [9.264, 11.595, 10.876], [3.597, 8.823, 12.029], [7.116, 8.428, 6.081], [0.725, 5.59, 5.948], [8.634, 1.944, 10.259], [12.863, 11.416, 8.252], [0.134, 2.032, 13.261], [11.269, 7.126, 12.641], [3.248, 3.817, 3.432], [2.487, 10.106, 7.001], [12.737, 5.145, 0.868]]}}, "run_times": ["a learned potential's quench at 0.5 K/ps in LAMMPS, 4 melts to a run, 4 runs (399 to 401 atoms): 4,124 to 4,198 s each on 4 vCPUs (Intel Xeon).", "a learned potential's quench of 6 small cells in LAMMPS (80 atoms): 202 s on 4 vCPUs (AMD EPYC).", "r²SCAN-D3 relaxation, 6 runs (80 to 83 atoms): 235 to 531 s each on 16 vCPUs (AMD EPYC, Intel Xeon).", "r²SCAN-D3 single point, 6 runs (80 to 83 atoms): 10 to 37 s each on 16 vCPUs (AMD EPYC, Intel Xeon).", "HSE06 single point, 6 runs (80 to 83 atoms): 29 to 74 s each on 16 vCPUs (AMD EPYC, Intel Xeon)."]}